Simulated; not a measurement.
{"formula": "FeRh4CuAl2", "space_group": "P4/mmm", "property": "magnetic moments under pressure", "method": {"name": "r²SCAN, from cells of slightly less and more volume with the shape and atoms relaxed, at 0 K", "program": "dft", "known_error": "In our tests of r²SCAN on three strongly magnetic metals, the net moment's fall with pressure was within 12% of the measured one in two of them, but three times too small in YFe₂, and in 29 crystals whose d ln m/d ln V was 1 or more, another meta-GGA found no magnetic order in half, and typically differed by a factor of two in the rest."}, "notes": ["The remaining notes are on the crystal's structure and ground state.", "r²SCAN puts the magnetic metals Cr, Fe and Co too low in energy beside many of their compounds, so one that has been made can seem unstable, most of all where that element is among its competing phases.", "r²SCAN can give a metal moments that are too large, or that the real one lacks, and can choose the wrong order."], "structure": {"cell": {"a": 4.199, "c": 5.949}, "sites": [["Fe", "1a", 0, 0, 0], ["Rh", "4i", 0, 0.5, 0.2486], ["Cu", "1d", 0.5, 0.5, 0.5], ["Al", "1b", 0, 0, 0.5], ["Al", "1c", 0.5, 0.5, 0]], "relaxed_in": "r²SCAN", "starting_structure": "a calculated one from the Open Quantum Materials Database"}, "values": {"log_moment_slope_with_log_volume": 0.53, "hydrostatic_bulk_modulus_GPa": 215}, "ground_state": {"method": "r²SCAN", "program": "dft", "energy_above_hull_meV_per_atom": 8, "magnetic_order": "ferromagnetic"}, "notes_on_the_results": {"notes": ["With 2% less and more volume (steps of 0.02 in ln V), and the shape and atoms relaxed, in the same magnetic order, the pressure changes by +4.50 and −4.09 GPa, which is a bulk modulus of 215 GPa. Each 1% of volume changes a by 0.33% and c by 0.35%.", "The integral of the spin density's size, which is 0.68 μB per atom, changes by −1.07% when squeezed and by +1.04% when stretched, so d ln m/d ln V is 0.53. The net moment changes by −0.031 and +0.028 μB per formula unit."]}, "run_times": {"this_property": ["r²SCAN relaxation in a fixed cell, 5 runs (8 atoms, 810 k-points, spin-polarised): from 10 s (1 step) to 15 s (3 steps) on 16 vCPUs (AMD EPYC), summing to 63 s."]}}